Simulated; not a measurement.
{"formula": "C11H11N5O5", "space_group": "P-1", "property": "refractive index and optical absorption", "method": {"name": "r²SCAN+rVV10 by independent particles, moved to HSE06's gap, without excitons, local fields, phonons or spin–orbit coupling", "program": "dft", "known_error": "In our tests on three crystals of molecules or rare-gas atoms the refractive index was 6 to 9% too high, partly because their relaxed cells are denser than the measured ones."}, "notes": ["Local fields, which are strong in a molecule or a molecular ion, would lower the index most along its bonds, and can halve the birefringence, though they hardly changed a carbonate's.", "The onsets rest on HSE06's gap, which is too narrow in such crystals, and leave out excitons, which lower a real edge and so take back much of that error, or reverse it. In our two tests, that gap lay 0.3 and 0.4 eV above the measured edge of absorption.", "Coordinates of k are in the reciprocal axes of the conventional cell."], "caution": "The crystal's structure or ground state is in some doubt; see the notes after the results.", "structure": {"cell": {"a": 7.151, "b": 9.442, "c": 10.103, "alpha": 102.59, "beta": 107.26, "gamma": 109.25}, "sites": [["C", "2i", 0.004, 0.1505, 0.3131], ["C", "2i", 0.1003, 0.4252, 0.1121], ["C", "2i", 0.116, 0.1596, 0.4565], ["C", "2i", 0.1577, 0.3484, 0.0084], ["C", "2i", 0.2, 0.0399, 0.221], ["C", "2i", 0.2496, 0.5004, 0.2578], ["C", "2i", 0.2727, 0.1003, 0.4789], ["C", "2i", 0.3588, 0.343, 0.0519], ["C", "2i", 0.4209, 0.2592, 0.9409], ["C", "2i", 0.4502, 0.4961, 0.3044], ["C", "2i", 0.4968, 0.5847, 0.8], ["H", "2i", 0.0575, 0.5743, 0.9182], ["H", "2i", 0.0476, 0.2928, 0.8931], ["H", "2i", 0.0797, 0.2086, 0.5477], ["H", "2i", 0.1512, 0.9658, 0.0055], ["H", "2i", 0.1997, 0.7586, 0.6348], ["H", "2i", 0.2355, 0.806, 0.8194], ["H", "2i", 0.3394, 0.1672, 0.7268], ["H", "2i", 0.3453, 0.9248, 0.1193], ["H", "2i", 0.34, 0.5874, 0.7676], ["H", "2i", 0.4228, 0.9936, 0.3712], ["H", "2i", 0.4368, 0.4423, 0.5815], ["O", "2i", 0.0274, 0.6081, 0.3199], ["O", "2i", 0.2905, 0.2198, 0.804], ["O", "2i", 0.3133, 0.6391, 0.4971], ["O", "2i", 0.3883, 0.0987, 0.6016], ["O", "2i", 0.4182, 0.7682, 0.0219], ["N", "2i", 0.047, 0.0924, 0.1964], ["N", "2i", 0.1537, 0.7984, 0.7156], ["N", "2i", 0.1925, 0.588, 0.3652], ["N", "2i", 0.2552, 0.9888, 0.1108], ["N", "2i", 0.3067, 0.0374, 0.3559]], "relaxed_in": "r²SCAN+rVV10", "starting_structure": "a measured one from the Crystallography Open Database"}, "values": {"refractive_index_at_long_wavelengths": 1.83, "electronic_permittivity": 3.34, "refractive_index_at_589_nm": 1.91, "refractive_index_at_589_nm_by_polarisation": {"at 38° from b": 1.54, "at 38° from c": 2.05, "at 25° from a": 2.09}, "birefringence_at_long_wavelengths": 0.488, "birefringence_at_589_nm": 0.545, "abbe_number": null, "onset_of_direct_absorption_at_1_per_μm_eV": 2.29, "onset_above_band_gap_eV": 0.14, "onset_of_direct_absorption_at_10_per_μm_eV": 3.84, "direct_absorption_at_589_nm_per_μm": 0, "efficiency_of_an_ideal_solar_cell_0.5_μm_thick_by_direct_absorption_percent": 8.2}, "ground_state": {"method": "r²SCAN+rVV10", "program": "dft", "energy_above_hull_meV_per_atom": 237, "magnetic_order": "none"}, "notes_on_the_results": {"notes": ["Every transition is moved up by 0.85 eV, which makes the least direct gap 2.19 eV, as in HSE06. The band gap in HSE06 is 2.15 eV, and without phonons nothing is absorbed between the two.", "The transition across r²SCAN+rVV10's least direct gap, at a point near k = (0.33, 0, 0.06), is forbidden or nearly so: its Kane energy 2|p|²/m is under 0.01 eV. The first transition at that point whose mean Kane energy is 1 eV or more lies 2.84 eV higher.", "Some polarisation reaches 1 per μm at 2.23 eV, and each has done so by 3.65 eV. But they don't all reach it at once until 3.87 eV.", "Up to 9 eV, the mean ε₂, smoothed by 0.1 eV, has 5 peaks, of which the lowest in energy and the most prominent are 2.4 at 4.1 eV, 3.3 at 5.4 eV, 3.9 at 6.2 eV and 2.1 at 7.1 eV.", "The mean index rises by 0.0613 from 656 to 486 nm, for an Abbe number of 14.9, which doesn't count, since the crystal absorbs at or near those wavelengths.", "Sunlight (AM1.5G) offers 11.5 mA/cm² above the band gap of 2.15 eV, of which a film 500 nm thick on a mirror, with no reflection at its front, absorbs 4.9. With only the radiative loss of a perfect absorber with that gap, a film's efficiency would be 8.2%.", "The remaining notes are on the crystal's structure and ground state.", "Its volume ends 8% smaller than in the measured structure from which it began. The calculation leaves out thermal and zero-point expansion.", "In our tests on crystals of molecules, so narrow a gap in r²SCAN+rVV10 was typically 25 to 40% narrower than HSE06's, which may itself be too narrow."]}, "run_times": {"this_property": ["HSE06 single point with band energies (64 atoms, 24 k-points, bands at 6 k-points): 67 s on 32 vCPUs (Intel Xeon).", "r²SCAN+rVV10 single point with independent-particle optics (64 atoms, 36 k-points, 256 bands, k·p interpolation between the k-points): 2.5 min on 16 vCPUs (AMD EPYC).", "r²SCAN+rVV10 single point with independent-particle optics (64 atoms, 36 k-points, 1 k-point for the optics, 76 empty bands): 49 s on 16 vCPUs (Intel Xeon).", "Together these used 89 vCPU-minutes."]}}